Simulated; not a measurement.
{"formula": "NaCaSiO3(OH)", "space_group": "P2_1", "property": "quasiparticle band gap", "method": {"name": "G₀W₀ from r²SCAN, without phonons or spin–orbit coupling", "program": "dft", "known_error": "In our tests on 11 crystals to which it gave over 7 eV, G₀W₀ from r²SCAN missed the measured band gap by 0.45 eV on average and by up to 0.9, and was too wide in all five oxides and too narrow in three of four fluorides."}, "notes": ["Excitons absorb light below this gap: by some tens of meV in a covalent semiconductor, by up to several tenths of an eV in an oxide, and by 1 to 4 eV where molecular ions or separate groups, such as NO₂⁻ or VO₄³⁻, hold them.", "The DFT code gives the quasiparticle levels, and our own scripts extrapolate them in plane waves and k-points and interpolate them onto a denser mesh of k-points.", "Coordinates of k are in the reciprocal axes of the conventional cell."], "caution": "Some of these results are doubtful; see the notes after them.", "structure": {"cell": {"a": 5.4, "b": 7.033, "c": 5.453, "beta": 116.46}, "sites": [["Na", "2a", 0.1376, 0, 0.2572], ["Ca", "2a", 0.504, 0.2516, -0.007], ["H", "2a", 0.4603, 0.268, 0.4639], ["Si", "2a", 0.1566, 0.5116, 0.3737], ["O", "2a", 0.1755, 0.0024, 0.802], ["O", "2a", 0.2651, 0.5047, 0.7032], ["O", "2a", 0.2885, 0.6928, 0.2884], ["O", "2a", 0.2888, 0.315, 0.2948]], "relaxed_in": "r²SCAN", "starting_structure": "a measured one from the Crystallography Open Database"}, "values": {"band_gap_eV": 7.81, "gap_type": "direct, or nearly so", "valence_top_at": "Γ", "conduction_bottom_at": "Γ", "least_direct_gap_eV": 7.81, "numerical_error_eV": 0.1, "quasiparticle_weight_at_valence_top": 0.8, "quasiparticle_weight_at_conduction_bottom": 0.87, "gap_between_the_same_states_in_r²SCAN_eV": 5.24, "gap_between_the_same_states_with_bare_exchange_eV": 14.5}, "ground_state": {"method": "r²SCAN", "program": "dft", "energy_above_hull_meV_per_atom": 0, "band_gap_eV": 5.24, "magnetic_order": "none"}, "notes_on_the_results": {"notes": ["Those differ slightly, which adds to the error of any difference between the runs, and can by itself fail a check.", "Other k-points, in another valley or along a flat band, lie so near an edge in energy that whether the gap is direct is too close to tell. Taken at face value, the valence band is 0.01 eV lower at a point near k = (0, 0.3, 0) than at Γ.", "On 32 k-points, with the screening and the empty bands cut off at 100 eV, G₀W₀'s gap is an unconverged 7.17 eV. Extrapolating the mesh, from 20 and 32 points, changes that by −0.01 eV. Extrapolating the basis, by runs with harder PAW files and cutoffs of up to 260 eV on a coarser mesh, and by a remainder that is fitted to higher cutoffs in small cells, changes it by +0.65 eV. The numerical error is about ±0.10 eV, mostly from the basis.", "Leaving out phonons usually makes so wide a gap wider than the real one, but G₀W₀ itself can fall short here, and the two errors then partly cancel: against measured gaps with the phonons' narrowing removed, G₀W₀ from r²SCAN was 0.3 eV too narrow in MgO and 0.9 in LiF."]}, "run_times": {"this_property": ["G₀W₀@r²SCAN quasiparticle energies with their ground state, 2 runs (16 atoms, 469 bands, 100 eV screening cutoff): 13 s (6 k-points) and 37 s (20 k-points) on 4 vCPUs (AMD EPYC).", "G₀W₀@r²SCAN quasiparticle energies with their ground state (16 atoms, 32 k-points, 469 bands, 100 eV screening cutoff): 19 s on 16 vCPUs (AMD EPYC).", "G₀W₀@r²SCAN quasiparticle energies with their ground state, 2 runs (16 atoms, 6 k-points): 2.3 min (501 bands, 105 eV screening cutoff) and 7.2 min (940 bands, 165 eV screening cutoff) on 4 vCPUs (AMD EPYC).", "G₀W₀@r²SCAN quasiparticle energies with their ground state (16 atoms, 6 k-points, 1,813 bands, 260 eV screening cutoff): 8.5 min on 16 vCPUs (AMD EPYC).", "r²SCAN single point with band energies (16 atoms, 48 k-points, bands at 19 k-points): 13 s on 4 vCPUs (AMD EPYC).", "Together these used 3.1 vCPU-hours."]}}